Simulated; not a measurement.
{"formula": "MgAg2Ga6", "space_group": "P6/mmm", "property": "relaxed structure and formation energy", "method": {"name": "r²SCAN", "program": "dft", "known_error": "On alloys and other crystals with few anions or none in our tests, it missed measured formation enthalpies by 0.05 eV per atom and volumes by 1.5% on average. Its competing phases and elements may have used any of our builds. Put on one zero, their energies agreed within 0.13 meV per atom in nine of ten, but about one magnetic run in fifty ended in another state."}, "notes": ["A learned potential took the relaxation's first steps, and DFT finished it. No distortion of lower symmetry was looked for, except any that an order of spins or orbitals brings, so the crystal may be unstable against one.", "The hull is built from a list of measured and predicted phases of these elements, in the same method. Most of those were relaxed by a learned potential and then loosely by DFT, which in a few left the potential's cell as it was.", "In our tests the cohesive energies of 22 transition metals missed by 0.4 eV per atom on average, and a compound carries its elements' errors in proportion.", "The states at the Fermi level are averaged over about 0.1 eV.", "The formation energy is relative to hcp Mg, fcc Ag and α-Ga.", "Our list of phases has no other structure of this formula, so none was compared."], "values": {"formation_energy_eV_per_atom": 0.077, "energy_above_hull_meV_per_atom": 135, "cohesive_energy_eV_per_atom": 2.64, "band_gap_eV": 0.0, "states_at_fermi_level_per_eV_per_atom": 0.35, "unenhanced_sommerfeld_coefficient_mJ_per_K2_per_mol_of_atoms": 0.81, "density_g_per_cm3": 6.82, "volume_Å3_per_atom": 17.81, "magnetic_order": "none", "dimensions_of_bonding": 3, "is_polar": false, "nearest_neighbours_Å": {"Ga–Ga": 2.65, "Ag–Ag": 2.88, "Mg–Mg": 2.88}, "neighbours": {"Mg": "2 Mg at 2.88 Å and 12 Ga at 3.05 Å", "Ag": "2 Ag at 2.88 Å and 12 Ga at 3.03 Å", "Ga": "5 Ga (1 at 2.65, 2 at 2.68 and 2 at 2.88 Å), 4 Ag at 3.03 Å and 2 Mg at 3.05 Å"}, "lowest_mixture_of_other_formulas": [{"formula": "Mg2Ga5", "space_group": "I4/mmm", "share_of_atoms": 0.389, "formation_energy_eV_per_atom": -0.137, "structure_is_from": "the Materials Project"}, {"formula": "Ga", "share_of_atoms": 0.315}, {"formula": "Ag3Ga", "space_group": "R3", "share_of_atoms": 0.296, "formation_energy_eV_per_atom": -0.014, "structure_is_by_analogy": true}], "energy_above_that_mixture_meV_per_atom": 135}, "structure": {"cell": {"a": 8.015, "c": 2.881}, "sites": [["Mg", "1a", 0, 0, 0], ["Ag", "2c", "1/3", "2/3", 0], ["Ga", "6k", 0.3348, 0, 0.5]], "relaxed_in": "r²SCAN", "before_relaxation": {"source": "a calculated one from the Alexandria database", "space_group": "P6/mmm", "cell": {"a": 8.093, "c": 2.946}, "sites": [["Mg", "1a", 0, 0, 0], ["Ag", "2c", "1/3", "2/3", 0], ["Ga", "6k", 0.3346, 0, 0.5]]}}, "notes_on_the_results": {"notes": ["No moments survive from a start with parallel spins."]}, "run_times": {"relaxation_and_ground_state": ["The learned potential PET-MAD, first guess at the structure, which DFT may not use (9 atoms): 10 s on 4 vCPUs (AMD EPYC).", "r²SCAN single point, 4 runs (9 atoms): from 14 s (325 k-points, light settings) to 23 s (325 k-points, spin-polarised, light settings) on 4 vCPUs (Intel Xeon), summing to 71 s.", "r²SCAN relaxation (9 atoms, 325 k-points, 7 steps): 33 s on 4 vCPUs (Intel Xeon).", "r²SCAN relaxation (9 atoms, 612 k-points, 7 steps): 15 s on 16 vCPUs (Intel Xeon).", "r²SCAN single point with band energies (9 atoms, 350 k-points, bands at 138 k-points): 7 s on 16 vCPUs (Intel Xeon).", "Together these used 13 vCPU-minutes."]}}